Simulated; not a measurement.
{"formula": "C6H8CdN10O4", "space_group": "C2/c", "property": "electric field gradients and quadrupole couplings", "method": {"name": "r²SCAN+rVV10", "program": "dft", "known_error": "In our tests on 74 crystals, 83 quadrupole couplings of various elements lay typically 10% from the measured ones, and within 25% four times in five, though small ones can be far off."}, "notes": ["The gradients are for atoms at rest. Vzz is the tensor's principal value of largest size. A coupling is the size of eQVzz/h, for the isotope's tabulated quadrupole moment Q (Stone, IAEA, INDC(NDS)-0833, 2021). A site's number counts its element's sites in the structure's order.", "Our tests had no ²H, and no ¹⁴N in a molecule. Where water or a CH₃, NH₃ or NH₄ group turns, a measured coupling is an average, and can be far smaller.", "The remaining notes are on the crystal's structure and ground state.", "The gap in r²SCAN+rVV10 is typically 20 to 30% too narrow, by our tests."], "caution": "Some of these results are doubtful; see the notes after them.", "values": {"sites": {"Cd": {"Vzz_1e21_V_per_m2": 7.72, "asymmetry": 0.64}, "C1": {"Vzz_1e21_V_per_m2": 3.94, "asymmetry": 0.28}, "C2": {"Vzz_1e21_V_per_m2": 3.56, "asymmetry": 0.32}, "C3": {"Vzz_1e21_V_per_m2": -1.37, "asymmetry": 0.94}, "O1": {"Vzz_1e21_V_per_m2": -9.86, "asymmetry": 0.99, "isotope": "17O", "quadrupole_coupling_size_MHz": 6.1, "highest_NQR_line_MHz": 1.62}, "O2": {"Vzz_1e21_V_per_m2": -11.9, "asymmetry": 0.52, "isotope": "17O", "quadrupole_coupling_size_MHz": 7.37, "highest_NQR_line_MHz": 2.11}, "N1": {"Vzz_1e21_V_per_m2": -9.75, "asymmetry": 0.39, "Vzz_axis": "at 51° to its shortest bond (to N)", "isotope": "14N", "quadrupole_coupling_size_MHz": 4.82, "highest_NQR_line_MHz": 4.09}, "N2": {"Vzz_1e21_V_per_m2": 7.0, "asymmetry": 0.18, "Vzz_axis": "at 47° to its shortest bond (to C)", "isotope": "14N", "quadrupole_coupling_size_MHz": 3.46, "highest_NQR_line_MHz": 2.75}, "N3": {"Vzz_1e21_V_per_m2": -8.62, "asymmetry": 0.88, "Vzz_axis": "at 44° to its shortest bond (to N)", "isotope": "14N", "quadrupole_coupling_size_MHz": 4.26, "highest_NQR_line_MHz": 4.14}, "N4": {"Vzz_1e21_V_per_m2": -8.57, "asymmetry": 0.44, "Vzz_axis": "at 85° to the line to its nearest atom, an H", "isotope": "14N", "quadrupole_coupling_size_MHz": 4.23, "highest_NQR_line_MHz": 3.64}, "N5": {"Vzz_1e21_V_per_m2": -8.28, "asymmetry": 0.34, "Vzz_axis": "at 87° to its shortest bond (to C)", "isotope": "14N", "quadrupole_coupling_size_MHz": 4.09, "highest_NQR_line_MHz": 3.42}, "H1": {"Vzz_1e21_V_per_m2": 2.67, "asymmetry": 0.08, "isotope": "2H", "quadrupole_coupling_size_MHz": 0.185, "highest_NQR_line_MHz": 0.142}, "H2": {"Vzz_1e21_V_per_m2": 2.73, "asymmetry": 0.08, "isotope": "2H", "quadrupole_coupling_size_MHz": 0.189, "highest_NQR_line_MHz": 0.145}, "H3": {"Vzz_1e21_V_per_m2": 3.22, "asymmetry": 0.2, "isotope": "2H", "quadrupole_coupling_size_MHz": 0.223, "highest_NQR_line_MHz": 0.178}, "H4": {"Vzz_1e21_V_per_m2": 3.21, "asymmetry": 0.19, "isotope": "2H", "quadrupole_coupling_size_MHz": 0.222, "highest_NQR_line_MHz": 0.177}}}, "structure": {"cell": {"a": 13.602, "b": 10.466, "c": 8.643, "beta": 106.54}, "sites": [["Cd", "4e", 0, 0.2, 0.25], ["C", "8f", 0.0915, 0.3569, 0.0759], ["C", "8f", 0.1335, 0.4167, 0.9479], ["C", "8f", 0.2283, 0.0688, 0.4085], ["O", "8f", 0.0006, 0.3145, 0.0257], ["O", "8f", 0.1446, 0.3499, 0.2196], ["N", "8f", 0.1002, 0.0487, 0.9246], ["N", "8f", 0.1257, 0.0639, 0.3678], ["N", "8f", 0.1804, 0.1112, 0.9969], ["N", "8f", 0.2137, 0.34, 0.6267], ["N", "8f", 0.2373, 0.4608, 0.0093], ["H", "8f", 0.085, 0.4963, 0.89], ["H", "8f", 0.1314, 0.3448, 0.856], ["H", "8f", 0.1367, 0.3381, 0.5746], ["H", "8f", 0.2501, 0.2612, 0.6845]], "relaxed_in": "r²SCAN+rVV10", "starting_structure": "a measured one from the Crystallography Open Database"}, "ground_state": {"method": "r²SCAN+rVV10", "program": "dft", "energy_above_hull_meV_per_atom": 219, "magnetic_order": "none"}, "notes_on_the_results": {"notes": ["By Löwdin's projections, N1's p orbital along the axis of Vzz holds 1.48 electrons, and the two across it 1.04 each on average; N3's p orbital along the axis of Vzz holds 1.46 electrons, and the two across it 1.07 each on average; N4's p orbital along the axis of Vzz holds 1.69 electrons, and the two across it 1.29 each on average. These counts move charge from anions to cations, so they compare only between sites with like neighbours, and to about 0.03 electron. In our tests such counts followed large changes of a gradient, but not always those of about 10%.", "Where the asymmetry is near 1, Vzz's sign and axis say little."]}, "run_times": {"this_property": ["r²SCAN+rVV10 single point with electric field gradients (58 atoms, 72 k-points): 20 s on 16 vCPUs (AMD EPYC).", "r²SCAN+rVV10 single point (58 atoms, 72 k-points): 32 s on 16 vCPUs (AMD EPYC).", "Together these used 14 vCPU-minutes."]}}